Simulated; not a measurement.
{"film": "amorphous InGaZnO₄ of low density (4.75 g/cm³)", "defect": "an oxygen vacancy", "series": "Oxygen vacancies in amorphous InGaZnO₄ of low density (4.75 g/cm³), from site to site", "method": "Plane-wave PAW DFT in our DFT code, at the one k-point (¼, ¼, ¼) and at the film's own fixed lattice. r²SCAN found the structures, with the middle of a smooth cutoff at 330 eV in the searches and then at 540 eV. HSE06, DD-PBE0 and HISS are single points at those structures, at 510 eV. DD-PBE0 has 1/ε∞ = 0.337 of exact exchange, by the film's calculated ε∞, and HISS is a double range-separated hybrid. An even number of electrons was relaxed without spin, and then tested for a lower magnetic state in r²SCAN, but in the hybrids only at saddles with a narrow gap. \"HSE06, relaxed\" is no single point, but has each structure converged again in HSE06. At each charge DFT relaxed starting structures about the site, and for a full shell that stayed there a learned potential proposed more. The lowest form at the site was taken, which needn't be the lowest in the cell. Where hops were searched, it then settled, step by step, into any lower minimum that it reaches with its electrons kept, either over less than 0.2 eV or, if that minimum is no hop away, by a way no higher than its lowest hop. Values are for the settled form unless they say otherwise. A vacancy lies at that O site of the perfect film which is left over when all O are matched to those by the least movement, so it can move while trapped electrons stay on some of the same metals. An ionised one often settles at another site, and its main level then includes that move. Annealing, which wasn't done, would let an ionised one find lower sites and the glass close up further about it, and so raise its levels. A formation energy has the Fermi level at the conduction edge, counts O from ½O₂ and H from ½H₂ at rest, and has Kumagai and Oba's correction for a charge's images. A level (q/q′) is the Fermi level at which those charges tie. Levels are counted from the same method's conduction edge in the perfect cell, with its atoms at rest, so a negative one is in the gap and a positive one in the band. That edge is at Γ, from a 2×2×2 mesh. Electrons that spread over more than a quarter of the atoms are the band's, and give no value. Atoms' shares and charges, lengths and harmonic wavenumbers are r²SCAN's. A free energy adds the ideal gas and three modes for each atom that comes or goes, and no other change in the film's vibrations or edges. To see whether the glass itself had relaxed, each full shell's form was undone, with any missing O put back in the best of up to 25 holes. A form one hop away wasn't, and may include such a gain. It's the end of one of the lowest few hops, and others may end lower. In, Ga and Zn count as bonded to O within 2.65, 2.35 and 2.5 Å, and to H within 2.45, 2.2 and 2.25. A bond to O is broken or made if it passes that by 0.15 Å on both sides. Coordinates are in Å from the O, the vacant site, the H or the middle of two H.", "film's_making": "The film is modelled by 8 cubic, periodic and stoichiometric cells of 168 atoms, with no surface and no hydrogen of their own. A learned potential cooled each from a melt, at 10 K/ps from 1,900 to 700 K, in a swollen box that it then released, which left it less dense, with wider voids. r²SCAN relaxed the cells to zero pressure, though a cube keeps a shear stress of about 1 GPa, and aged them: it put a vacancy (neutral, and +2) or a proton at each O, or a hydride beside each metal atom, relaxed, undid that and relaxed again, and kept any form that was over 0.04 eV lower with no O–O or metal–metal bond. A wider search can still find lower ones. A sputtered or ALD film isn't made so, and its structure may differ.", "known_errors": "At 34 sites r²SCAN's search was repeated with twice the effort and another seed. Of their 60 forms, 49 kept their energy within 0.05 eV. Seven came out lower, by up to 0.4 eV (about 30% of r²SCAN's gap), and four higher, by up to 0.75. Forms in five compositions were relaxed again in cells eight times as large, in r²SCAN at the lower cutoff and with no new search. Some bare vacancies then gave their electrons to the band, and fell by 0.4 to 1.5 eV (30% of r²SCAN's gap or more), so the small cell can hold forms that a film wouldn't. They were all three neutral ones whose filled level lay within 0.3 eV of the conduction edge, three of 13 from there to 0.7, and seven of nine at +1 within 0.6, but none of 13 deeper forms. With electrons kept at the defect, 39 levels moved by 0.05 eV (root mean square; 4% of that gap), and 81 formation energies by 0.06, but 20 others, in which more than five atoms move over 0.5 Å, by 0.18 (15%). At the same structures, 16 r²SCAN levels differed in VASP by 0.04 eV, and 40 formation energies by 0.07 (root mean squares; 3 and 5% of the gap). From each method's conduction edge, 29 levels lay on average 0.57 eV higher in r²SCAN than in the RPA with G₀W₀'s edge, and 0.40 higher in HSE06 (19 and 14% of G₀W₀'s gap). DD-PBE0's and HISS's differed from the RPA's by 2 and 5% of it (root mean squares), though their gaps are 17% wider. Where the ionised vacancy barely stays at its site, how far it settles depends on the search. ", "lab_check": "We found no measured thermodynamic level or formation energy of this defect in an amorphous film, so those and their trends with composition are unchecked. In crystalline ZnO, each method makes the vacancy deep, with no stable +1 charge, as is observed. Its filled level's depth there was 32% (1.0 eV) less than its absorption peak's energy in HSE06, which misses our bar of 0.8 eV, and 9 to 11% less in DD-PBE0 and HISS. With no bar set, 53 neutral vacancies' filled levels in amorphous InGaZnO₄ were compared with the mean optical depths of states in two sorts of transistor, which were put down to vacancies only by comparison with DFT. On average HSE06's were 17 and 31% too shallow, DD-PBE0's 36 and 13% too deep, and HISS's within 15%. HSE06's gap of amorphous InGaZnO₄ is 21% under measured ones, and DD-PBE0's and HISS's are 8 to 9% over.", "cell": {"atoms": "In24 Ga24 Zn24 O96", "side_Å": 13.71, "film's_density_g/cm³": 4.75}, "site": "cell 4, site 78 (InGaZn), an O that was chosen at random, apart from its cell's others", "that_O_in_the_perfect_film": {"its_metals_(and_how_many_O_each_has)": "Ga at 1.85 Å (4 O), Zn at 1.99 Å (4 O), In at 2.07 Å (5 O)", "Bader_charge_e": -1.3, "electron's_potential_energy_over_the_mean_at_O_eV": 0.94, "atoms_within_3.5_Å_xyz": "O 0.00 0.00 0.00; Ga 1.27 -1.08 -0.79; Zn 1.34 0.99 1.09; In -1.92 -0.66 0.40; O 2.65 0.04 -0.15; O 0.05 2.18 1.90; O 1.06 -2.69 0.06; O -2.13 -1.09 -1.68; O -1.24 -1.90 2.11; O -2.61 1.06 1.41; O 1.39 -1.25 -2.61; O 1.82 2.72 -0.72; Ga -1.60 2.66 1.32; Ga -0.02 -3.09 1.49; Ga 2.90 1.36 -1.36"}, "cell's_gap_eV": {"r²SCAN": 1.08, "HSE06": 2.24, "DD-PBE0": 3.78, "HISS": 3.04, "HSE06, relaxed": 2.31}, "calculated_static_permittivity_in_the_correction": 8.0, "charges": [{"charge": "+2", "starting_structures": "26, of which 1 went to another place or bonding", "film's_change": {"furthest_move": "O by 1.50 Å", "move_over_0.5_Å": "1 O, 1 Ga and 1 Zn", "bonds_broken": "1 In–O", "bonds_made": "1 Zn–O"}, "atoms_within_3.5_Å_xyz": "O -0.21 -1.08 1.42; Zn 1.15 0.50 1.48; In -2.05 -0.57 0.45; O 2.17 0.07 -0.19; Ga 1.80 -1.50 -1.00; O 0.06 2.08 1.61; O -2.07 -0.97 -1.57; O -2.61 1.16 1.37; Ga 0.20 -2.88 1.38; O 1.42 -2.93 -0.01; Ga 2.69 1.42 -1.36; Ga -1.59 2.80 1.27; O 1.75 2.88 -0.90", "formation_energy_eV": {"r²SCAN": 3.27, "HSE06": 3.44, "DD-PBE0": 4.77, "HISS": 4.29, "HSE06, relaxed": 3.49}, "of_which_the_images'_correction_in_r²SCAN_eV": 0.73, "a_lower_form_one_hop_away": {"hop": "the vacancy moves", "barrier_in_r²SCAN_eV": 0.31, "formation_energy_eV": {"r²SCAN": 2.74, "HSE06": 3.04, "DD-PBE0": 4.34, "HISS": 3.85, "HSE06, relaxed": 3.1}}}, {"charge": "+1", "starting_structures": "2, of which 2 gave electrons to the conduction band", "no_form": "r²SCAN found none here, and the hybrids weren't tried."}, {"charge": "0", "starting_structures": "28, of which 6 gave electrons to the conduction band", "trapped_electrons": {"of_the_highest_filled_level": "Ga with 3 O has 19% (and gains 0.61 e), In with 4 O has 17% (and gains 0.52 e)", "closest_of_those_metals": "Ga–In at 2.78 Å, against 3.44 in the perfect film"}, "film's_change": {"furthest_move": "Ga by 0.50 Å"}, "atoms_within_3.5_Å_xyz": "Ga 0.78 -0.97 -0.77; In -1.74 -0.67 0.36; Zn 1.54 1.02 1.27; O 2.26 0.10 -0.18; O 0.15 2.15 1.81; O 1.01 -2.63 0.06; O -2.18 -1.11 -1.75; O 1.16 -1.12 -2.58; O -2.50 1.04 1.38; O -1.17 -1.93 2.20; Ga -1.54 2.66 1.29; Ga 2.76 1.37 -1.40; O 1.81 2.84 -0.85; Ga 0.00 -3.13 1.50", "trapped_electrons'_Kohn–Sham_level_eV": {"r²SCAN": -0.34, "HSE06": -0.85, "DD-PBE0": -2.09, "HISS": -1.26, "HSE06, relaxed": -0.95}, "formation_energy_eV": {"r²SCAN": 3.6, "HSE06": 3.49, "DD-PBE0": 3.64, "HISS": 3.88, "HSE06, relaxed": 3.49}}], "level_(+2/0)_from_the_conduction_edge_eV": {"r²SCAN": 0.16, "HSE06": 0.03, "DD-PBE0": -0.56, "HISS": -0.21, "HSE06, relaxed": 0.0}, "that_level_with_the_lower_forms_one_hop_away_eV": {"r²SCAN": 0.43, "HSE06": 0.22, "DD-PBE0": -0.35, "HISS": 0.01, "HSE06, relaxed": 0.19}, "stable_charge_at_the_conduction_edge,_before_any_hop": {"r²SCAN": "+2", "HSE06": "+2", "DD-PBE0": "0", "HISS": "0", "HSE06, relaxed": "0"}, "those_methods_agree_on_it": false, "notes": ["At charge 0, r²SCAN's search found a way under 0.2 eV high on which it gives electrons to the conduction band.", "In HISS and relaxed HSE06, the other charge is the stable one after that hop."], "note_on_the_runs": "A run of rough relaxations has up to four, with the time of all and the steps of the longest.", "run_times": ["rough r²SCAN relaxations of a search, in our DFT code, 19 runs (167 to 168 atoms): 46 to 372 s each on 8 vCPUs (AMD EPYC, Intel Xeon).", "relaxations with a learned potential, and not DFT, 2 runs (167 atoms): 6 to 8 s each on one shared H100.", "r²SCAN relaxation and single point, in our DFT code, 2 runs (167 atoms): 264 to 298 s each on 8 vCPUs (AMD EPYC).", "single points in HSE06, DD-PBE0, HISS, with the search for lower states, in our DFT code, 2 runs (167 atoms): 43 to 53 s each on one H200.", "HSE06 relaxation and single point, in our DFT code, 2 runs (167 to 168 atoms): 27 s each on one H100.", "HSE06 relaxation and single point, in our DFT code (167 atoms): 29 s on one H200.", "the molecule O₂ in each method, in our DFT code (2 atoms): 75 s on one H200.", "r²SCAN force constants by finite differences, in our DFT code (168 atoms): 277 s on 8 vCPUs (AMD EPYC).", "rough r²SCAN relaxations of a search, in our DFT code (168 atoms): 8 s on one H200.", "r²SCAN relaxation and single point, in our DFT code (168 atoms): 14 s on one H200.", "single points in HSE06, DD-PBE0, HISS, with the search for lower states, in our DFT code (168 atoms): 44 s on one H100.", "single points in r²SCAN, HSE06, DD-PBE0, HISS, with the search for lower states, in our DFT code (168 atoms): 135 s on one H200.", "single points in HSE06, with the search for lower states, in our DFT code (168 atoms): 42 s on one H200."]}